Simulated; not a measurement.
{"material": "amorphous SiO₂/largely crystalline HfO₂ with an oxide layer of 75% Po and 25% Ga", "family": "dipole layers between amorphous silica and largely crystalline hafnia", "design": {"dopant": "Po", "codopant": "Ga", "share": 25}, "added_cations_1e14_per_cm2": {"Ga": 1.81, "Po": 5.44}, "method": "Learned potentials made this structure. NEP89 quenched the two films, and PET-MAD relaxed them, and then, with every mass set to 25 u, melted the middle of the stack at 5000 K, held it at 3200 K for 4.5 ps, cooled it to 1400 K in 9 ps and then to 100 K, and relaxed it. r²SCAN at 500 eV (PAW, Γ point, dipole correction) then relaxed it for up to 12 steps, towards 0.12 eV/Å. Atoms tagged 0 stayed where the potentials put them, and those tagged 2 moved as one body. The undoped stacks' and crystalline oxides' values were calculated beforehand in the DFT code, with the same PAW files. A threshold shift is the vacuum step of a blank, which is the same stack with a layer of HfO₂, less this stack's.", "check_against_measurements": "This method missed its check: for six elements, differences between mean shifts were 0.32 V off, where 0.25 was allowed and predicting no change gives 0.44. That supports a large change's direction, and not its size. The other quantities are unchecked. No measured shift was compared for Ga. No measured shift was compared for Po.", "limits": "There is no silicon channel, gate metal or fixed charge, and the layer was put at the interface by hand. The potentials have no explicit long-range electrostatics. PET-MAD's energies favour large dipoles more than r²SCAN's do, so it probably exaggerates differences between layers. The slab's free faces can set its gap. The melt's height is fixed by an assumed volume for each oxide, which the added thickness mostly repeats.", "note": "This is one small glass. Its step scatters from glass to glass by 0.6 to 1.2 V, depending on the layer, so only the mean of many is a prediction. A state's shares are as the DFT code divides it among the atoms, and another division would give other shares.", "zero_of_the_shifts": "The blank only adds HfO₂ to HfO₂, which should shift nothing, yet its vacuum step lies 0.26 ± 0.05 V from that of the stack with no layer, for an unknown cause. So the zero of these shifts is unsure by about that much, and those from the blank were mostly more negative than the measured ones.", "threshold_shift_of_all_cells_V": {"mean": -0.705, "standard_error": 0.066, "cells": 123, "mean_from_the_stack_with_no_layer": -0.446}, "r2SCAN": {"vacuum_step_hafnia_less_silica_eV": -0.949, "slab_gap_eV": 3.186, "highest_filled_state_shares": {"Si": 0.0, "O": 0.95, "Hf": 0.05, "Ga": 0.0, "Po": 0.0}, "lowest_empty_state_shares": {"Si": 0.04, "O": 0.49, "Hf": 0.02, "Ga": 0.0, "Po": 0.46}, "threshold_shift_V": -0.455, "largest_force_left_eV_per_angstrom": 0.068, "dopants": {"Ga": {"effective_coordination_number": 3.91, "oxygen_bond_angstrom": 1.843, "share_of_its_oxygens_on_Si": 0.25, "share_of_its_oxygens_on_Hf": 0.62}, "Po": {"effective_coordination_number": 3.26, "oxygen_bond_angstrom": 2.053, "share_of_its_oxygens_on_Si": 0.42, "share_of_its_oxygens_on_Hf": 0.53}}, "Si_O_Si_bridges": 39, "oxygens_on_one_Si": 18, "O_O_bonds": 0}, "structure_from_the_learned_potentials": {"cell_angstrom": [10.5, 10.5, 29.0], "elements": "Si O Si O O Si Si O Si O O O O Si O Si O O O O Si O Si O O Si Si Si O O O O Si O O Si O O O Si O O O Si O Si O O O O O O O Si Si O O O O O O O Si Si Si O Si O O Si O O O Hf O O O Hf Hf O Hf O O O O O O O O O O Hf O O O Hf O O O Hf O O O O O Hf O O O Hf O Hf O Hf Hf O Hf O O O O O Hf Hf O Hf Hf O O O Hf O Hf Hf O O Hf O O O Hf O Hf Hf Ga Ga Po Po O O O Po O O O Po O Po O O O Po O O O O O", "tags": "00001100011011111111101000011110101011010100110101001100111000000000110012211121221212212221111111212211222122122122121112221111221221122122211111111111111111111111111", "positions_angstrom": [[4.75, 7.036, 8.465], [2.42, 5.132, 5.719], [0.911, 1.338, 5.984], [9.968, 1.146, 5.215], [8.059, 0.644, 11.908], [7.33, 5.644, 9.161], [4.015, 5.354, 6.096], [6.361, 6.863, 8.675], [9.177, 10.267, 5.648], [10.057, 7.922, 9.381], [3.943, 10.073, 11.022], [8.077, 5.046, 7.817], [9.255, 4.202, 13.99], [4.272, 1.175, 10.724], [6.477, 4.459, 9.932], [9.15, 7.741, 10.685], [2.568, 4.36, 10.299], [10.072, 7.653, 12.029], [4.426, 1.12, 9.127], [2.037, 8.866, 9.335], [1.441, 4.718, 9.173], [4.184, 5.686, 7.705], [3.154, 8.67, 10.522], [8.884, 2.545, 7.93], [4.571, 6.675, 5.308], [6.017, 2.934, 6.072], [1.333, 4.062, 6.312], [8.202, 0.11, 10.409], [2.432, 7.948, 11.764], [5.545, 2.165, 11.227], [0.896, 3.3, 12.188], [9.097, 10.41, 7.288], [0.046, 0.477, 15.38], [2.568, 8.235, 5.328], [2.989, 1.966, 11.382], [8.727, 3.839, 6.956], [7.031, 9.508, 18.312], [1.444, 9.307, 18.023], [7.56, 3.459, 5.867], [5.75, 2.01, 16.341], [10.188, 4.301, 6.319], [6.327, 4.279, 12.613], [1.618, 2.688, 5.478], [0.97, 7.788, 8.68], [1.559, 6.295, 8.837], [4.996, 9.768, 15.545], [4.386, 8.223, 7.404], [1.851, 10.04, 13.209], [6.209, 0.022, 7.323], [9.581, 0.648, 9.708], [0.701, 8.116, 7.146], [10.209, 9.089, 5.127], [10.485, 4.346, 9.767], [2.427, 3.503, 11.653], [6.171, 10.5, 5.693], [0.667, 1.459, 7.583], [8.311, 6.319, 10.345], [7.017, 0.796, 9.538], [4.208, 7.555, 9.907], [5.818, 1.536, 5.232], [7.659, 10.104, 5.118], [1.819, 3.884, 7.834], [4.148, 8.184, 5.782], [5.887, 1.155, 8.433], [1.2, 8.951, 5.842], [4.926, 4.071, 5.679], [9.696, 1.158, 8.174], [5.078, 9.391, 5.192], [0.385, 9.372, 15.188], [6.593, 3.479, 11.257], [1.77, 10.483, 5.853], [5.759, 2.565, 7.642], [1.502, 7.705, 20.259], [4.229, 2.478, 23.458], [0.228, 9.482, 21.87], [9.478, 7.803, 20.051], [1.702, 4.247, 15.61], [0.314, 9.452, 19.758], [6.895, 7.728, 22.355], [9.476, 9.265, 18.112], [4.231, 5.977, 23.457], [3.086, 0.729, 23.88], [3.376, 5.698, 17.541], [5.528, 7.726, 23.828], [9.064, 2.746, 18.605], [0.231, 5.98, 21.869], [5.479, 9.481, 21.871], [4.26, 8.291, 18.892], [0.276, 4.228, 23.824], [8.005, 2.478, 22.066], [8.007, 5.978, 22.064], [1.154, 8.124, 13.352], [6.368, 6.07, 18.201], [7.83, 4.577, 16.398], [6.037, 0.396, 16.174], [0.26, 6.149, 19.738], [4.277, 0.459, 19.091], [6.674, 7.814, 20.247], [8.335, 4.228, 23.877], [7.994, 7.618, 18.69], [5.476, 2.479, 21.871], [3.087, 7.729, 23.879], [0.148, 6.889, 14.951], [8.535, 7.541, 16.633], [0.226, 2.477, 21.867], [9.48, 2.477, 23.454], [3.084, 4.229, 23.882], [3.628, 9.715, 16.353], [5.526, 4.227, 23.827], [9.483, 9.477, 23.458], [1.493, 2.686, 18.084], [9.48, 5.977, 23.455], [0.279, 0.729, 23.827], [6.967, 4.657, 14.568], [1.644, 4.228, 22.354], [2.757, 9.479, 22.067], [2.882, 3.716, 17.201], [5.479, 5.978, 21.87], [5.761, 8.395, 15.361], [6.714, 0.801, 20.192], [6.474, 2.292, 17.833], [8.337, 0.73, 23.882], [4.231, 9.478, 23.456], [6.894, 0.728, 22.356], [9.927, 1.046, 13.965], [8.345, 0.646, 18.238], [5.66, 9.54, 19.771], [6.488, 2.67, 15.094], [2.754, 2.479, 22.069], [2.758, 5.977, 22.068], [0.367, 2.375, 19.657], [5.527, 0.73, 23.829], [1.643, 0.728, 22.352], [0.058, 8.139, 16.769], [0.585, 6.49, 17.735], [8.006, 9.479, 22.074], [1.646, 7.728, 22.353], [1.476, 0.703, 20.246], [8.337, 7.726, 23.881], [0.278, 7.73, 23.826], [6.893, 4.228, 22.353], [9.546, 0.622, 19.769], [5.326, 2.355, 19.737], [7.692, 4.225, 18.342], [7.503, 7.891, 15.112], [3.216, 9.697, 18.108], [2.799, 1.081, 13.994], [10.318, 4.981, 15.682], [7.464, 6.465, 14.058], [8.241, 3.13, 11.286], [8.878, 5.638, 19.017], [7.909, 0.706, 13.896], [1.489, 1.194, 15.62], [3.294, 4.186, 12.828], [8.117, 8.995, 10.569], [9.713, 4.473, 11.788], [4.075, 3.664, 18.978], [4.538, 6.11, 19.113], [9.375, 0.799, 16.464], [4.18, 2.403, 16.37], [6.631, 3.877, 20.088], [4.178, 6.033, 13.266], [2.579, 6.902, 14.129], [4.559, 10.472, 14.103], [8.263, 9.283, 14.166], [5.001, 5.246, 14.883], [1.041, 4.289, 20.2]]}, "structure_after_r2SCAN": {"cell_angstrom": [10.5, 10.5, 29.0], "elements": "Si O Si O O Si Si O Si O O O O Si O Si O O O O Si O Si O O Si Si Si O O O O Si O O Si O O O Si O O O Si O Si O O O O O O O Si Si O O O O O O O Si Si Si O Si O O Si O O O Hf O O O Hf Hf O Hf O O O O O O O O O O Hf O O O Hf O O O Hf O O O O O Hf O O O Hf O Hf O Hf Hf O Hf O O O O O Hf Hf O Hf Hf O O O Hf O Hf Hf O O Hf O O O Hf O Hf Hf Ga Ga Po Po O O O Po O O O Po O Po O O O Po O O O O O", "tags": "00001100011011111111101000011110101011010100110101001100111000000000110012211121221212212221111111212211222122122122121112221111221221122122211111111111111111111111111", "positions_angstrom": [[4.75, 7.036, 8.465], [2.42, 5.132, 5.719], [0.911, 1.338, 5.984], [9.968, 1.146, 5.215], [8.065, 0.566, 11.869], [7.278, 5.598, 9.138], [4.015, 5.354, 6.096], [6.361, 6.863, 8.675], [9.177, 10.267, 5.648], [10.035, 7.826, 9.352], [3.863, 10.05, 11.03], [8.077, 5.046, 7.817], [8.949, 4.071, 13.848], [4.209, 1.134, 10.694], [6.401, 4.418, 9.883], [9.075, 7.665, 10.614], [2.525, 4.352, 10.284], [9.948, 7.503, 11.98], [4.408, 1.062, 9.098], [1.983, 8.868, 9.38], [1.423, 4.737, 9.156], [4.184, 5.686, 7.705], [3.101, 8.628, 10.558], [8.884, 2.545, 7.93], [4.571, 6.675, 5.308], [6.017, 2.934, 6.072], [1.333, 4.062, 6.312], [8.205, 0.072, 10.36], [2.383, 7.91, 11.813], [5.532, 2.046, 11.158], [0.829, 3.239, 12.134], [9.097, 10.41, 7.288], [-0.392, 0.245, 15.392], [2.568, 8.235, 5.328], [2.976, 1.982, 11.385], [8.727, 3.839, 6.956], [6.49, 9.102, 18.15], [0.93, 8.933, 17.867], [7.56, 3.459, 5.867], [5.304, 1.68, 16.164], [10.188, 4.301, 6.319], [6.242, 4.056, 12.555], [1.618, 2.688, 5.478], [0.97, 7.788, 8.68], [1.595, 6.308, 8.813], [4.44, 9.508, 15.321], [4.386, 8.223, 7.404], [1.29, 10.012, 13.024], [6.209, 0.022, 7.323], [9.597, 0.625, 9.7], [0.701, 8.116, 7.146], [10.209, 9.089, 5.127], [10.454, 4.419, 9.744], [2.38, 3.52, 11.646], [6.171, 10.5, 5.693], [0.667, 1.459, 7.583], [8.243, 6.245, 10.338], [7.041, 0.799, 9.5], [4.17, 7.542, 9.906], [5.818, 1.536, 5.232], [7.659, 10.104, 5.118], [1.819, 3.884, 7.834], [4.148, 8.184, 5.782], [5.887, 1.155, 8.433], [1.2, 8.951, 5.842], [4.926, 4.071, 5.679], [9.696, 1.158, 8.174], [5.078, 9.391, 5.192], [-0.04, 9.156, 15.08], [6.551, 3.376, 11.16], [1.77, 10.483, 5.853], [5.759, 2.565, 7.642], [0.987, 7.296, 20.097], [3.699, 2.064, 23.315], [-0.301, 9.067, 21.727], [8.952, 7.392, 19.942], [1.335, 3.914, 15.435], [-0.197, 9.046, 19.638], [6.365, 7.314, 22.212], [8.947, 8.858, 18.033], [3.701, 5.562, 23.314], [2.556, 0.314, 23.737], [2.837, 5.302, 17.453], [4.998, 7.312, 23.685], [8.537, 2.352, 18.568], [-0.299, 5.566, 21.726], [4.949, 9.066, 21.728], [3.737, 7.867, 18.768], [-0.254, 3.814, 23.682], [7.475, 2.064, 21.923], [7.477, 5.564, 21.922], [0.937, 8.021, 13.311], [5.849, 5.646, 18.028], [7.611, 4.239, 16.299], [5.564, 0.065, 15.924], [-0.257, 5.748, 19.616], [3.765, 0.057, 18.943], [6.143, 7.396, 20.076], [7.805, 3.814, 23.734], [7.496, 7.217, 18.554], [4.946, 2.065, 21.728], [2.557, 7.315, 23.736], [-0.192, 6.63, 14.83], [8.008, 7.252, 16.453], [-0.304, 2.063, 21.724], [8.95, 2.063, 23.311], [2.554, 3.814, 23.739], [3.168, 9.333, 16.243], [4.996, 3.813, 23.684], [8.953, 9.063, 23.315], [0.941, 2.377, 17.925], [8.95, 5.563, 23.312], [-0.251, 0.315, 23.684], [6.701, 4.408, 14.496], [1.114, 3.814, 22.211], [2.227, 9.065, 21.924], [2.414, 3.319, 17.083], [4.949, 5.563, 21.727], [5.191, 8.144, 14.911], [6.216, 0.391, 20.025], [5.978, 1.916, 17.676], [7.807, 0.316, 23.739], [3.701, 9.064, 23.313], [6.364, 0.314, 22.213], [9.428, 0.974, 14.09], [7.821, 0.242, 18.208], [5.141, 9.127, 19.626], [6.136, 2.391, 14.994], [2.224, 2.065, 21.926], [2.228, 5.563, 21.925], [-0.139, 1.977, 19.531], [4.997, 0.316, 23.686], [1.113, 0.313, 22.21], [-0.446, 7.843, 16.612], [0.001, 6.158, 17.576], [7.476, 9.064, 21.931], [1.116, 7.314, 22.21], [0.966, 0.297, 20.08], [7.807, 7.311, 23.738], [-0.252, 7.315, 23.683], [6.363, 3.814, 22.21], [9.024, 0.21, 19.71], [4.834, 1.952, 19.615], [7.211, 3.834, 18.216], [7.013, 7.691, 14.944], [2.707, 9.295, 17.98], [2.242, 1.001, 13.875], [10.0, 4.728, 15.598], [6.982, 6.257, 13.898], [8.199, 3.074, 11.119], [8.371, 5.24, 18.902], [7.49, 0.511, 13.763], [1.085, 0.931, 15.563], [3.161, 4.285, 12.817], [8.092, 8.951, 10.481], [9.622, 4.384, 11.736], [3.584, 3.244, 18.837], [4.047, 5.707, 18.984], [8.986, 0.45, 16.534], [3.731, 2.065, 16.139], [6.105, 3.489, 19.942], [4.033, 6.078, 13.474], [2.344, 6.865, 14.218], [3.905, 10.329, 13.984], [7.817, 9.104, 14.081], [4.76, 4.999, 14.96], [0.53, 3.889, 20.066]]}, "run_times": ["melt and quench of 2 cells with the learned potential PET-MAD, 64 runs (167 atoms): 2,151 to 11,276 s each on 4 vCPUs (AMD EPYC, Intel Xeon).", "r²SCAN relaxation, 127 runs (167 atoms): 520 to 3,984 s each on 16 vCPUs (AMD EPYC, Intel Xeon).", "HSE06 single point, 4 runs (167 atoms): 663 to 1,108 s each on 16 vCPUs (AMD EPYC, Intel Xeon)."]}